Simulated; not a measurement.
{"formula": "K4Na3AgCl8", "space_group": "R-3m", "property": "refractive index and optical absorption", "method": {"name": "r²SCAN+rVV10 by independent particles, moved to HSE06's gap, without excitons, local fields, phonons or spin–orbit coupling", "program": "dft", "known_error": "In our tests on 54 crystals with direct gaps over 1.2 eV, it missed the refractive index measured below the gap by 3% on average, while Abbe numbers were about a quarter too high, and absorption near the edge was often only half the measured."}, "notes": ["The onsets rest on HSE06's gap, which is too narrow in such halides, and leave out excitons, which lower a real edge and so take back part of that error. In our tests on five, that gap lay from 1.5 eV under the measured edge of absorption to 0.3 above it.", "The remaining notes are on the crystal's structure and ground state.", "r²SCAN+rVV10 puts Cu's and Ag's filled d levels too high, so such a compound's gap is typically 1 to 2 eV too narrow, and can close."], "values": {"refractive_index_at_long_wavelengths": 1.61, "electronic_permittivity": 2.6, "refractive_index_at_589_nm": 1.63, "birefringence_at_long_wavelengths": 0.002, "birefringence_at_589_nm": 0.002, "abbe_number": 48, "onset_of_direct_absorption_at_1_per_μm_eV": 6.26, "onset_above_band_gap_eV": 1.25, "onset_of_direct_absorption_at_10_per_μm_eV": 6.87, "direct_absorption_at_589_nm_per_μm": 0, "efficiency_of_an_ideal_solar_cell_0.5_μm_thick_by_direct_absorption_percent": 0.0}, "structure": {"cell": {"a": 8.284, "c": 20.545}, "sites": [["K", "3a", 0, 0, 0], ["K", "9e", 0.5, 0, 0], ["Na", "9d", 0.5, 0, 0.5], ["Ag", "3b", 0, 0, 0.5], ["Cl", "6c", 0, 0, 0.2405], ["Cl", "18h", 0.1662, 0.8338, 0.5733]], "relaxed_in": "r²SCAN+rVV10", "starting_structure": "a calculated one from the Alexandria database"}, "ground_state": {"method": "r²SCAN+rVV10", "program": "dft", "energy_above_hull_meV_per_atom": 23, "magnetic_order": "none"}, "notes_on_the_results": {"notes": ["Every transition is moved up by 1.05 eV, which makes the least direct gap 5.06 eV, as in HSE06. The band gap in HSE06 is 5.00 eV, and without phonons nothing is absorbed between the two. The calculated cell is nearly 4 copies of a smaller one, whose bands it folds together, so the least direct gap here may be an indirect gap of that smaller cell.", "The transition across r²SCAN+rVV10's least direct gap, at Γ in this cell's folded zone, is forbidden or nearly so: its Kane energy 2|p|²/m is under 0.01 eV. The first transition at that point whose mean Kane energy is 1 eV or more lies 1.25 eV higher.", "Direct absorption that is under 1 per μm, but can still matter in a thick piece, begins at the least direct gap of 5.06 eV.", "The polarisations' onsets lie close together: their spread, from where one reaches 1 per μm to where all do, is 0.02 eV.", "Up to 12 eV, the mean ε₂, smoothed by 0.1 eV, has peaks of 1.7 at 7.7 eV, 3.9 at 9.6 eV and 3.3 at 10.8 eV.", "The remaining notes are on the crystal's structure and ground state.", "The crystal's relaxation began in space group C2/m with 16 atoms in the primitive cell, and ended within 0.03 Å of the higher symmetry of space group R-3m."]}, "run_times": {"this_property": ["HSE06 single point with band energies (16 atoms, 16 k-points, bands at 3 k-points): 14 s on 16 vCPUs (AMD EPYC).", "r²SCAN+rVV10 single point with independent-particle optics, 2 runs (16 atoms, 48 k-points): 73 s (1 k-point for the optics, 37 empty bands) and 20 min (74 empty bands, k·p interpolation between the k-points) on 4 vCPUs (Intel Xeon).", "Together these used 89 vCPU-minutes."]}}